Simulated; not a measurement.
{"formula": "KAuC2", "space_group": "P4/mmm", "property": "refractive index and optical absorption", "method": {"name": "r²SCAN by independent particles, moved to HSE06's gap, without excitons, local fields, phonons or spin–orbit coupling", "program": "dft", "known_error": "In our tests on 54 crystals with direct gaps over 1.2 eV, it missed the refractive index measured below the gap by 3% on average, while Abbe numbers were about a quarter too high, and absorption near the edge was often only half the measured."}, "notes": ["Local fields, which are strong in a molecule or a molecular ion, would lower the index most along its bonds, and can halve the birefringence. If p, d or f levels of Au form a band edge, spin–orbit coupling mixes them, which can brighten a weak or forbidden transition, though not one that parity forbids, and can shrink the spread between polarisations.", "The onsets share the error of HSE06's gap. In our tests on 150 semiconductors to which it gave 1 to 4 eV, HSE06 missed the measured gap by 0.3 eV on average, and was up to about 1 eV too narrow in ionic ones.", "The remaining notes are on the crystal's structure and ground state.", "In an intermetallic compound, boride, carbide or silicide of a transition metal, the gap in r²SCAN can be too wide as well as too narrow.", "With spin–orbit coupling a gap in r²SCAN is usually too narrow, so it needn't be nearer the real one than the gap without."], "caution": "Some of these results are doubtful; see the notes after them.", "values": {"refractive_index_at_long_wavelengths": 1.99, "electronic_permittivity": 4.06, "refractive_index_at_589_nm": 2.1, "refractive_index_at_589_nm_by_polarisation": {"across c": 1.8, "along c": 2.72}, "birefringence_at_long_wavelengths": 0.717, "birefringence_at_589_nm": 0.925, "abbe_number": 9.6, "onset_of_direct_absorption_at_1_per_μm_eV": 3.23, "onset_above_band_gap_eV": 0.47, "onset_of_direct_absorption_at_10_per_μm_eV": 3.28, "direct_absorption_at_589_nm_per_μm": 0, "efficiency_of_an_ideal_solar_cell_0.5_μm_thick_by_direct_absorption_percent": 2.3}, "structure": {"cell": {"a": 4.251, "c": 5.193}, "sites": [["K", "1a", 0, 0, 0], ["Au", "1d", 0.5, 0.5, 0.5], ["C", "2h", 0.5, 0.5, 0.1193]], "relaxed_in": "r²SCAN", "starting_structure": "a calculated one from the Materials Project"}, "ground_state": {"method": "r²SCAN", "program": "dft", "energy_above_hull_meV_per_atom": 310, "magnetic_order": "none"}, "notes_on_the_results": {"notes": ["Every transition is moved up by 0.75 eV, which makes the least direct gap 2.95 eV, as in HSE06. The band gap in HSE06 is 2.77 eV, and without phonons nothing is absorbed between the two.", "The transition across r²SCAN's least direct gap, at R, is forbidden or nearly so: its Kane energy 2|p|²/m is under 0.01 eV. The first transition at that point whose mean Kane energy is 1 eV or more lies 0.32 eV higher.", "Some polarisation reaches 1 per μm at 3.21 eV, and at 4.22 eV all of them do, a spread of 1.00 eV. By axis, it is first reached at 4.22 eV across c and 3.21 eV along c.", "Up to 10 eV, the mean ε₂, smoothed by 0.1 eV, has peaks of 4.1 at 3.5 eV, 4.3 at 5.1 eV and 2.6 at 9.5 eV.", "The mean indices, the absorption, its onsets and the efficiency are from n and k averaged over the three principal polarisations, whose permittivities are the eigenvalues of the complex tensor. The electronic permittivity is the mean of those eigenvalues in the static limit, and so needn't be the mean index squared.", "Sunlight (AM1.5G) offers 3.4 mA/cm² above the band gap of 2.77 eV, of which a film 500 nm thick on a mirror, with no reflection at its front, absorbs 1.0 by direct transitions. With only the radiative loss of a perfect absorber with that gap, a film's efficiency would be 2.3%.", "Spin–orbit coupling, which is left out, narrows the least direct gap by 0.14 eV, and may move the onsets by as much."]}, "run_times": {"this_property": ["HSE06 single point with band energies, 2 runs (4 atoms, 108 k-points): 6 s (bands at 1 k-point) and 8 s (bands at 2 k-points) on 16 vCPUs (AMD EPYC).", "r²SCAN single point with independent-particle optics (4 atoms, 192 k-points, 48-point k-mesh for the optics, 37 bands, k·p interpolation between the k-points): 20 s on 4 vCPUs (AMD EPYC).", "r²SCAN single point with independent-particle optics (4 atoms, 192 k-points, 1 k-point for the optics, 8 empty bands): 5 s on 4 vCPUs (AMD EPYC).", "Together these used 5.4 vCPU-minutes."]}}